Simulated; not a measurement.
{"formula": "Mn2RuIr9", "space_group": "P4/mmm", "property": "relaxed structure and formation energy", "method": {"name": "r²SCAN", "program": "dft", "known_error": "On magnetic metals in our tests, it missed measured formation enthalpies by 0.08 eV per atom and volumes by 2% on average. Its competing phases and elements may have used any of our builds. Put on one zero, their energies agreed within 0.13 meV per atom in nine of ten, but about one magnetic run in fifty ended in another state."}, "notes": ["A learned potential took the relaxation's first steps, and DFT finished it. No distortion of lower symmetry was looked for, except any that an order of spins or orbitals brings, so the crystal may be unstable against one.", "The values with spin–orbit coupling rest on a further run, with no atom moved and the spins started along c. All the others leave it out.", "The hull is built from a list of measured and predicted phases of these elements, in the same method. Most of those were relaxed by a learned potential and then loosely by DFT, which in a few left the potential's cell as it was.", "In our tests the cohesive energies of 22 transition metals missed by 0.4 eV per atom on average, and a compound carries its elements' errors in proportion.", "The states at the Fermi level are averaged over about 0.1 eV.", "A label such as Ir1 counts that element's sites, in the structure's order.", "The formation energy is relative to antiferromagnetic δ-Mn (lower in r²SCAN than its usual form), hcp Ru and fcc Ir.", "Our list of phases has no other structure of this formula, so none was compared.", "r²SCAN can give a metal moments that are too large, or that the real one lacks, and can choose the wrong order."], "structure": {"cell": {"a": 3.819, "c": 11.497}, "sites": [["Mn", "2g", 0, 0, 0.3354], ["Ru", "1a", 0, 0, 0], ["Ir", "1c", 0.5, 0.5, 0], ["Ir", "2e", 0, 0.5, 0.5], ["Ir", "2h", 0.5, 0.5, 0.333], ["Ir", "4i", 0, 0.5, 0.165]], "relaxed_in": "r²SCAN", "before_relaxation": {"source": "a calculated one from the Alexandria database", "space_group": "P4/mmm", "cell": {"a": 3.836, "c": 11.532}, "sites": [["Mn", "2g", 0, 0, 0.3372], ["Ru", "1a", 0, 0, 0], ["Ir", "1c", 0.5, 0.5, 0], ["Ir", "2e", 0, 0.5, 0.5], ["Ir", "2h", 0.5, 0.5, 0.3332], ["Ir", "4i", 0, 0.5, 0.167]]}}, "values": {"formation_energy_eV_per_atom": -0.179, "energy_above_hull_meV_per_atom": 4, "cohesive_energy_eV_per_atom": 6.58, "band_gap_eV": 0.0, "states_at_fermi_level_per_eV_per_atom": 0.76, "unenhanced_sommerfeld_coefficient_mJ_per_K2_per_mol_of_atoms": 1.8, "density_g_per_cm3": 19.23, "volume_Å3_per_atom": 13.97, "magnetic_order": "antiferromagnetic", "kind_of_order_is_decided_in_this_method": true, "net_moment_μB_per_formula_unit": 0.0, "formation_energy_with_spin_orbit_eV_per_atom": -0.185, "band_gap_with_spin_orbit_eV": 0.0, "states_at_fermi_level_with_spin_orbit_per_eV_per_atom": 0.78, "dimensions_of_bonding": 3, "is_polar": false, "nearest_neighbours_Å": {"Ir–Ir": 2.69, "Mn–Ir": 2.69, "Ru–Ir": 2.69}, "neighbours": {"Mn": "12 Ir (4 at 2.69, 4 at 2.70 and 4 at 2.74 Å) [cuboctahedron]", "Ru": "12 Ir (8 at 2.69 and 4 at 2.70 Å) [cuboctahedron]", "Ir1": "8 Ir at 2.69 Å and 4 Ru at 2.70 Å [cuboctahedron]", "Ir2": "4 Mn at 2.69 Å and 8 Ir (4 at 2.70 and 4 at 2.71 Å) [cuboctahedron]", "Ir3": "4 Mn at 2.70 Å and 8 Ir (4 at 2.71 and 4 at 2.72 Å) [cuboctahedron]", "Ir4": "2 Ru at 2.69 Å, 8 Ir (2 at 2.69, 4 at 2.70 and 2 at 2.72 Å) and 2 Mn at 2.74 Å [cuboctahedron]"}, "shortest_distances_of_other_pairs_Å": {"Mn–Mn": 3.78, "Ru–Ru": 3.82, "Mn–Ru": 3.86}, "lowest_mixture_of_other_formulas": [{"formula": "MnIr7", "space_group": "Fm-3m", "share_of_atoms": 0.667, "formation_energy_eV_per_atom": -0.144, "structure_is_from": "Alexandria"}, {"formula": "MnIr", "space_group": "P4/mmm", "share_of_atoms": 0.167, "formation_energy_eV_per_atom": -0.471, "structure_is_by_analogy": true}, {"formula": "RuIr", "space_group": "Pmma", "share_of_atoms": 0.167, "formation_energy_eV_per_atom": -0.052, "structure_is_from": "our own calculations"}], "energy_above_that_mixture_meV_per_atom": 4}, "run_times": {"relaxation_and_ground_state": ["The learned potential PET-OMat, first guess at the structure, which DFT may not use (12 atoms): 13 s on 4 vCPUs (Intel Xeon).", "r²SCAN single point, 6 runs (12 atoms, spin-polarised): from 15 s (50 k-points) to 24 s (243 k-points, light settings) on 4 vCPUs (AMD EPYC), summing to 1.8 min.", "r²SCAN single point, 12 runs (spin-polarised): from 12 s (24 atoms, 100 k-points, light settings) to 19 s (24 atoms, 128 k-points, light settings) on 16 vCPUs (AMD EPYC), summing to 2.9 min.", "r²SCAN relaxation, 4 runs (12 atoms, spin-polarised): from 17 s (256 k-points, 5 steps) to 23 s (486 k-points, 3 steps) on 16 vCPUs (AMD EPYC), summing to 81 s.", "r²SCAN single point with band energies (12 atoms, 486 k-points, bands at 126 k-points, spin-polarised): 31 s on 16 vCPUs (AMD EPYC).", "r²SCAN single point with density of states (12 atoms, 128 k-points, 1,024-point k-mesh for the density of states, spin-polarised): 23 s on 16 vCPUs (AMD EPYC).", "r²SCAN+SOC single point with density of states (12 atoms, 128 k-points, 1,024-point k-mesh for the density of states): 48 s on 16 vCPUs (AMD EPYC).", "Together these used 1.7 vCPU-hours."]}}